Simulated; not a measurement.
{"formula": "Zr2Pd2AlBi", "space_group": "I-42d", "property": "elastic stiffness", "method": {"name": "r²SCAN, from the stresses under strains of about 1% with the atoms relaxed, at 0 K", "program": "dft", "known_error": "In our tests of r²SCAN on semiconductors and insulators without moments, the bulk modulus was typically 6% from the measured one (167 crystals), and the shear modulus 4%, mostly too high (57)."}, "notes": ["The constants are the independent ones, in Voigt's notation, with x along a and y in the plane of a and b.", "The first three moduli are a polycrystal's, as Hill's means of Reuss's and Voigt's bounds, and they give the sound speeds and the Debye temperature. The hydrostatic bulk modulus is a single crystal's, in the limit of zero pressure. The minimum conductivity is Cahill's estimate of what vibrations alone would carry in the same solid fully disordered, at high temperature, and isn't the crystal's.", "An elastically stable crystal can still have unstable vibrations.", "The values leave out spin–orbit coupling.", "The remaining notes are on the crystal's structure and ground state.", "In an intermetallic compound, boride, carbide or silicide of a transition metal, the gap in r²SCAN can be too wide as well as too narrow."], "values": {"bulk_modulus_GPa": 120, "shear_modulus_GPa": 55.6, "young_modulus_GPa": 144, "poisson_ratio": 0.3, "elastically_stable": true, "elastic_constants_GPa": {"C11": 184, "C12": 90.3, "C13": 87.7, "C33": 181, "C44": 62.3, "C66": 61.5}, "density_g_per_cm3": 8.23, "hydrostatic_bulk_modulus_GPa": 120, "bulk_modulus_bounds_GPa": [120, 120], "shear_modulus_bounds_GPa": [55.1, 56.1], "universal_anisotropy_index": 0.09, "bulk_over_shear_modulus": 2.16, "young_moduli_along_x_y_z_GPa": [125, 125, 125], "linear_compressibilities_along_x_y_z_per_TPa": [2.73, 2.73, 2.88], "longitudinal_sound_speed_km_per_s": 4.86, "transverse_sound_speed_km_per_s": 2.6, "mean_sound_speed_km_per_s": 2.9, "debye_temperature_K": 312, "minimum_lattice_thermal_conductivity_W_per_m_K": 0.73}, "structure": {"cell": {"a": 6.343, "c": 12.669}, "sites": [["Zr", "8c", 0, 0, 0.2448], ["Pd", "8d", 0.2329, 0.25, 0.125], ["Al", "4a", 0, 0, 0], ["Bi", "4b", 0, 0, 0.5]], "relaxed_in": "r²SCAN", "starting_structure": "a calculated one from the Open Quantum Materials Database"}, "ground_state": {"method": "r²SCAN", "program": "dft", "energy_above_hull_meV_per_atom": 13, "magnetic_order": "none"}, "run_times": {"this_property": ["r²SCAN relaxation in a fixed cell for the elastic constants, 4 runs (12 atoms, 200 k-points, 4 steps): 26 to 35 s each on 16 vCPUs (AMD EPYC), summing to 2.0 min."]}}